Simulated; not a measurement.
{"formula": "Sb4Se3", "space_group": "R-3m", "property": "Seebeck coefficient against doping and temperature", "of": {"carriers": "electrons"}, "method": {"name": "Boltzmann equation at a constant relaxation time, on r²SCAN's bands with spin–orbit coupling and without rVV10", "program": "The DFT code and BoltzTraP2 26.3.1", "known_error": "In our tests on six undoped semimetals at 300 K, it had the wrong sign in four, and missed the measured coefficients by 9 to 177 μV/K. In later tests with the DFT code on ScAs and WSi₂, whose bands overlap by over 1 eV, it had the right signs, and missed their small coefficients by up to 7 μV/K. Our only test on a doped crystal whose bands overlap by over 0.1 eV in r²SCAN was Cu₃SbSe₄, which is really a semiconductor, and there it missed measured coefficients by up to 340 μV/K. Our checks add no k-points between the lines that a note describes, so a value can occasionally be off by several times what they show, above all where many bands cross near an edge, as in a supercell."}, "notes": ["Each mass is that of one parabolic band with as many electrons and the same conductivity or Seebeck coefficient. Those are of the electrons alone, and count the undoped crystal's own among them.", "The values without an axis are for grains of all orientations side by side.", "While one sign of carrier conducts, the coefficient depends on how the relaxation time changes with energy, and not on its length. The second set of values has scattering in proportion to the density of states, which in doped crystals missed measurements by more, nearly always falling short, and sometimes had the wrong sign. Among undoped semimetals it had the measured sign in CoSi, NbP, NbAs, TaAs and ScAs, but on r²SCAN's bands not in Fe₂VAl.", "Doping only moves the Fermi level in the static crystal's bands, which is crude at 10²¹ per cm³. Phonon drag and polarons are left out, and whether the crystal can be so doped or so heated isn't calculated."], "caution": "Some of these results are doubtful; see the notes after them.", "values": {"net_doping_per_cm3": [1e+18, 1e+19, 1e+20, 1e+21], "seebeck_coefficient_microvolt_per_K": {"300 K": [36, 37, 44, -38], "600 K": [26, 25, 15, -65], "900 K": [-7, -8, -23, -82]}, "seebeck_coefficient_with_scattering_by_density_of_states_microvolt_per_K": {"300 K": [-2, -4, -25, -1], "600 K": [-12, -12, -14, 6], "900 K": [-8, -8, -7, 10]}, "seebeck_coefficient_by_axis_microvolt_per_K": {"a": {"300 K": [36, 37, 45, -41], "600 K": [30, 30, 23, -68], "900 K": [3, 2, -9, -82]}, "c": {"300 K": [36, 38, 39, -30], "600 K": [-22, -24, -56, -57], "900 K": [-98, -100, -119, null]}}, "conductivity_over_relaxation_time_1e18_per_ohm_m_s": {"300 K": [21, 21, 16, 58], "600 K": [20, 20, 18, 51], "900 K": [21, 21, 21, 47]}, "conductivity_over_relaxation_time_by_axis_1e18_per_ohm_m_s": {"a": {"300 K": [29, 28, 22, 64], "600 K": [27, 27, 24, 59], "900 K": [28, 28, 27, 54]}, "c": {"300 K": [5.3, 5.2, 4.0, 45], "600 K": [5.2, 5.2, 5.3, 37], "900 K": [6.5, 6.6, 7.5, 31]}}, "undoped_seebeck_coefficient_microvolt_per_K": {"300 K": 36, "600 K": 26, "900 K": -7}, "undoped_seebeck_coefficient_with_scattering_by_density_of_states_microvolt_per_K": {"300 K": -2, "600 K": -12, "900 K": -8}, "undoped_seebeck_coefficient_by_axis_microvolt_per_K": {"a": {"300 K": 36, "600 K": 30, "900 K": 3}, "c": {"300 K": 36, "600 K": -22, "900 K": -98}}, "undoped_conductivity_over_relaxation_time_1e18_per_ohm_m_s": {"300 K": 21, "600 K": 20, "900 K": 21}, "undoped_conductivity_over_relaxation_time_by_axis_1e18_per_ohm_m_s": {"a": {"300 K": 29, "600 K": 27, "900 K": 28}, "c": {"300 K": 5.3, "600 K": 5.2, "900 K": 6.5}}, "undoped_carriers_of_each_sign_per_cm3": {"300 K": 1.3e+20, "600 K": 1.5e+20, "900 K": 1.9e+20}, "fermi_level_above_the_conduction_band_bottom_eV": {"300 K": [0.31, 0.32, 0.35, 0.65], "600 K": [0.32, 0.33, 0.37, 0.63], "900 K": [0.33, 0.33, 0.37, 0.61]}, "conductivity_mass_in_electron_masses": {"300 K": [0.48, 0.48, 0.49, 0.49], "600 K": [0.49, 0.49, 0.5, 0.55], "900 K": [0.51, 0.51, 0.52, 0.62]}, "seebeck_mass_in_electron_masses": {"300 K": [0.29, 0.29, 0.3, 1.3], "600 K": [0.39, 0.4, 0.46, 1.1], "900 K": [0.56, 0.57, 0.64, 1.0]}, "highest_power_factor_over_relaxation_time_1e10_W_per_m_K2_s": {"300 K": 12, "600 K": 25, "900 K": 32}, "doping_at_that_power_factor_per_cm3": {"300 K": 6e+20, "600 K": 7e+20, "900 K": 9e+20}, "seebeck_coefficient_at_that_power_factor_microvolt_per_K": {"300 K": -57, "600 K": -81, "900 K": -86}, "overlap_of_these_bands_eV": 0.38}, "structure": {"cell": {"a": 4.12, "c": 81.28}, "sites": [["Sb", "6c", 0, 0, 0.0352], ["Sb", "6c", 0, 0, 0.2469], ["Sb", "6c", 0, 0, 0.3177], ["Sb", "6c", 0, 0, 0.4647], ["Se", "6c", 0, 0, 0.1086], ["Se", "6c", 0, 0, 0.1837], ["Se", "6c", 0, 0, 0.4011]], "relaxed_in": "r²SCAN+rVV10", "starting_structure": "a calculated one, made by putting other elements into a structure from the Materials Project or the Crystallography Open Database and relaxing it with the learned potential PET-OMat"}, "ground_state": {"method": "r²SCAN+rVV10", "program": "dft", "energy_above_hull_meV_per_atom": 22, "magnetic_order": "none"}, "notes_on_the_results": {"notes": ["The undoped crystal's own electrons and holes change the coefficient by 10 μV/K or more up to 10²⁰ per cm³ at 300 K, up to 10²⁰ at 600 K and up to 10²⁰ at 900 K, and the second set's often at heavier doping and lower temperature too. Those values, of which some even have their sign reversed, hang on the overlap, and on giving electrons and holes the same relaxation time. r²SCAN can close a real gap. HSE06 gives these bands no gap.", "The bands have an overlap of 0.38 eV, against an overlap of 0.38 eV without spin–orbit coupling. A narrow gap or an overlap can change much with the method, and these results with it.", "The sums count the calculated bands' states within 1.2 eV of the band edges, with BoltzTraP2's limit on the Fermi function's argument (fd._FD_XMAX) set to 60. For the second set, our script finds the mean squared velocity at each energy in bins of 0.005 meV, on up to eight randomly shifted k-meshes.", "BoltzTraP2 interpolated the bands from 1,732 k-points that symmetry leaves distinct, and misses further points near the edges by about 1 meV. The crystal's lattice planes lie up to 27.1 Å apart, so each k-point near a band edge was put on a line of 16 across the zone, at right angles to those planes. As a check, the sums were repeated with lines of half as many, and with a Fourier series that is smoother from one line to the next, and on a coarser mesh of the interpolated bands, each time with other random shifts. That changes the given tables of Seebeck coefficients and conductivities by 4% or less, with a coefficient's size taken as at least 86 μV/K and at most 500. Any that it changes by over 5%, or doesn't give, is null, as is an axis's coefficient wherever its conductivity is. So is any mass or power factor that rests on one, or itself changes by over 10%, or whose best doping isn't settled.", "If the real crystal has a gap, even HSE06 may leave it too narrow or closed, since the structure was relaxed without one, which can move the bonds that set it.", "The undoped values hang on the overlap, and the coefficient above all on the assumption that electrons and holes have the same relaxation time. At 300 and 600 K the two sets disagree even in its sign, so the bands alone don't settle it.", "The highest power factor is sought among the dopings of 10¹⁷ to 10²¹ per cm³ that give the coefficient the carriers' own sign, and leave the Fermi level within 0.5 eV of the overlap. At 300, 600 and 900 K its coefficient is under 100 μV/K in size, so the carriers' own conduction of heat would leave a poor thermoelectric."]}, "run_times": {"this_property": ["r²SCAN single point (14 atoms, 49 k-points): 10 s on 4 vCPUs (AMD EPYC).", "r²SCAN single point (14 atoms, 289 k-points): 8 s on 16 vCPUs (AMD EPYC).", "r²SCAN single point with band energies, 2 runs (14 atoms, 169 k-points): 15 s (bands at 60 k-points) and 39 s (bands at 267 k-points) on 16 vCPUs (AMD EPYC).", "r²SCAN single point with band energies, 2 runs (14 atoms, 169 k-points): 19 s (bands at 11 k-points) and 19 s (bands at 8 k-points) on 4 vCPUs (AMD EPYC).", "r²SCAN+SOC single point with band energies, 5 runs (14 atoms, 169 k-points): from 35 s (bands at 14 k-points) to 1.9 min (bands at 167 k-points) on 16 vCPUs (AMD EPYC), summing to 6.5 min.", "r²SCAN+SOC single point with band energies, 7 runs (14 atoms, 169 k-points): from 2.6 min to 7.3 min (both of those: bands at 180 k-points) on 16 vCPUs (Intel Xeon), summing to 35 min.", "BoltzTraP2, band interpolation and Boltzmann transport, 4 runs (14 atoms, 14 bands): from 25 s (872 irreducible k-points) to 2.4 min (1,732 irreducible k-points) on 4 vCPUs, summing to 6.7 min.", "Together these used 12 vCPU-hours."]}}